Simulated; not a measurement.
{"material": "amorphous SiO₂/largely crystalline HfO₂ with an oxide layer of 75% Lu and 25% Dy", "family": "dipole layers between amorphous silica and largely crystalline hafnia", "design": {"dopant": "Dy", "codopant": "Lu", "share": 75}, "added_cations_1e14_per_cm2": {"Dy": 1.81, "Lu": 5.44}, "method": "Learned potentials made this structure. NEP89 quenched the two films, and PET-MAD relaxed them, and then, with every mass set to 25 u, melted the middle of the stack at 5000 K, held it at 3200 K for 4.5 ps, cooled it to 1400 K in 9 ps and then to 100 K, and relaxed it. r²SCAN in our DFT code at 500 eV (PAW, Γ point, dipole correction) then relaxed it for up to 12 steps, towards 0.12 eV/Å. Atoms tagged 0 stayed where the potentials put them, and those tagged 2 moved as one body. The undoped stacks' and crystalline oxides' values were calculated beforehand in our DFT code, with the same PAW files. A threshold shift is the vacuum step of a blank, which is the same stack with a layer of HfO₂, less this stack's. The learned potential is poor for open 4f shells, so it melted Y in place of Dy, and only the DFT relaxation tells the two apart. There Dy is trivalent, with its 4f electrons held in the core, so their levels are left out of the gap.", "check_against_measurements": "This method missed its check: for six elements, differences between mean shifts were 0.32 V off, where 0.25 was allowed and predicting no change gives 0.44. That supports a large change's direction, and not its size. The other quantities are unchecked. Measured with Dy alone, in other stacks: about −0.25 V from a 1 nm cap, of which an unknown share reached the interface (Van Elshocht et al., Journal of Vacuum Science and Technology B 27, 209, 2009). No measured shift was compared for Lu.", "limits": "There is no silicon channel, gate metal or fixed charge, and the layer was put at the interface by hand. The potentials have no explicit long-range electrostatics. PET-MAD's energies favour large dipoles more than r²SCAN's do, so it probably exaggerates differences between layers. The slab's free faces can set its gap. The melt's height is fixed by an assumed volume for each oxide, which the added thickness mostly repeats.", "note": "This is one small glass. Its step scatters from glass to glass by 0.6 to 1.2 V, depending on the layer, so only the mean of many is a prediction. A state's shares are as our DFT code divides it among the atoms, and another division would give other shares.", "caution": "Some of these results are doubtful; see the notes after them.", "zero_of_the_shifts": "The blank only adds HfO₂ to HfO₂, which should shift nothing, yet its vacuum step lies 0.26 ± 0.05 V from that of the stack with no layer, for an unknown cause. So the zero of these shifts is unsure by about that much, and those from the blank were mostly more negative than the measured ones.", "threshold_shift_of_all_cells_V": {"mean": -0.384, "standard_error": 0.072, "cells": 127, "mean_from_the_stack_with_no_layer": -0.117}, "r2SCAN": {"vacuum_step_hafnia_less_silica_eV": -1.318, "slab_gap_eV": 4.283, "highest_filled_state_shares": {"O": 0.84, "Si": 0.01, "Hf": 0.01, "Lu": 0.13, "Dy": 0.01}, "lowest_empty_state_shares": {"O": 0.4, "Si": 0.0, "Hf": 0.6, "Lu": 0.0, "Dy": 0.0}, "threshold_shift_V": -0.182, "largest_force_left_eV_per_angstrom": 0.102, "dopants": {"Dy": {"effective_coordination_number": 5.27, "oxygen_bond_angstrom": 2.284, "share_of_its_oxygens_on_Si": 0.42, "share_of_its_oxygens_on_Hf": 0.42}, "Lu": {"effective_coordination_number": 5.3, "oxygen_bond_angstrom": 2.196, "share_of_its_oxygens_on_Si": 0.27, "share_of_its_oxygens_on_Hf": 0.65}}, "Si_O_Si_bridges": 44, "oxygens_on_one_Si": 8, "O_O_bonds": 0}, "structure_from_the_learned_potentials": {"cell_angstrom": [10.5, 10.5, 29.0], "elements": "O Si O O O O Si O O O Si O O O Si O O Si O Si O Si O O O Si O Si Si O Si Si O O O O Si O O O O O Si O O O O O Si Si Si Si O O O O O O O O Si O O Si Si Si O O Si O Si O O Hf O Hf Hf Hf Hf O Hf O Hf Hf O O Hf O Hf O Hf O Hf O O Hf O O O Hf O Hf O O O O O O O O O O Hf O O O O O O O O O O O Hf Hf Hf O Hf O O Hf O O O O Hf O Hf O Hf O O O Lu O O O Dy Lu Lu Dy O O Lu Lu O O O Lu O O O O", "tags": "01010000100110100100010101110100001000111101111011010101101111101001001111221122122112121211222211111221222112212122211112221221111212111222212111111111111111111111", "positions_angstrom": [[2.121, 7.28, 5.195], [6.39, 8.446, 9.919], [10.264, 1.556, 7.93], [3.061, 4.583, 14.425], [2.691, 8.242, 7.684], [8.355, 8.876, 6.75], [4.831, 10.38, 6.079], [0.05, 10.174, 5.969], [6.091, 0.952, 11.446], [6.27, 8.581, 8.317], [0.687, 0.964, 6.706], [1.017, 10.054, 13.515], [1.473, 2.809, 9.908], [10.127, 7.461, 5.566], [0.761, 8.515, 13.066], [0.096, 8.623, 7.982], [5.405, 4.219, 6.345], [5.102, 5.85, 10.129], [1.073, 3.748, 7.535], [0.381, 2.865, 8.689], [3.674, 9.359, 5.5], [9.034, 3.018, 11.098], [3.021, 3.514, 5.672], [7.873, 8.816, 10.482], [0.8, 4.905, 5.211], [6.252, 4.212, 12.371], [7.713, 3.773, 11.731], [3.579, 3.293, 13.576], [0.868, 6.426, 5.779], [8.675, 5.786, 14.928], [1.425, 3.586, 5.959], [3.498, 0.993, 8.301], [4.831, 1.484, 5.605], [4.603, 10.494, 7.671], [8.654, 1.45, 11.29], [6.742, 6.724, 6.588], [9.913, 8.779, 6.52], [4.023, 2.496, 7.903], [3.689, 0.823, 9.914], [1.501, 5.181, 11.262], [7.513, 1.585, 13.721], [6.24, 6.929, 10.444], [6.857, 8.356, 6.831], [1.978, 7.56, 12.399], [4.625, 0.206, 16.142], [9.516, 3.377, 9.557], [3.663, 6.463, 10.538], [1.055, 6.288, 7.397], [2.145, 6.644, 11.048], [7.483, 6.517, 14.082], [1.317, 7.613, 8.287], [8.516, 8.571, 11.955], [0.813, 2.128, 5.556], [8.057, 9.9, 12.79], [2.126, 0.716, 7.449], [3.869, 0.09, 12.499], [2.625, 3.058, 12.27], [6.137, 9.443, 5.835], [5.354, 4.574, 11.069], [1.35, 7.37, 9.855], [4.643, 0.19, 11.125], [10.399, 3.279, 11.988], [0.427, 7.734, 14.459], [5.452, 5.758, 6.958], [7.48, 0.866, 12.279], [3.242, 7.932, 6.167], [4.287, 6.706, 6.351], [5.168, 9.258, 10.562], [4.372, 2.923, 6.36], [5.309, 5.519, 8.565], [1.394, 3.569, 11.369], [8.055, 7.262, 12.747], [2.705, 4.502, 18.063], [7.776, 5.781, 18.612], [2.551, 3.372, 21.784], [4.302, 4.786, 22.27], [4.481, 5.664, 18.337], [9.59, 3.05, 19.655], [4.301, 10.033, 22.283], [6.056, 5.898, 21.99], [6.03, 8.389, 19.698], [9.55, 3.368, 21.788], [0.801, 4.783, 22.27], [2.481, 8.489, 19.714], [2.403, 1.86, 17.758], [2.551, 0.646, 21.987], [9.559, 8.29, 19.742], [4.3, 8.659, 23.755], [0.803, 0.481, 18.287], [7.797, 3.41, 23.743], [4.331, 0.465, 18.176], [6.13, 4.454, 18.208], [9.552, 2.117, 23.372], [2.55, 8.62, 21.8], [4.298, 3.414, 23.741], [0.802, 10.031, 22.283], [0.774, 9.797, 20.107], [7.807, 7.187, 20.063], [0.867, 1.955, 19.821], [9.354, 4.18, 15.896], [6.128, 1.676, 17.93], [7.803, 4.784, 22.273], [0.801, 6.218, 23.801], [7.738, 9.732, 20.063], [4.302, 0.975, 23.8], [6.048, 3.373, 21.786], [6.049, 8.621, 21.8], [0.773, 4.449, 20.066], [7.857, 4.481, 20.159], [0.802, 0.974, 23.802], [0.804, 3.412, 23.741], [0.514, 10.394, 16.269], [2.552, 7.365, 23.379], [4.313, 4.467, 20.139], [7.807, 6.217, 23.803], [9.551, 0.64, 21.992], [6.053, 0.646, 21.989], [7.801, 1.957, 19.841], [6.756, 7.578, 15.029], [4.104, 6.442, 16.583], [0.853, 7.266, 19.834], [9.553, 5.896, 21.985], [9.55, 8.617, 21.798], [4.301, 6.219, 23.799], [6.053, 3.024, 19.645], [7.8, 10.031, 22.285], [6.052, 2.122, 23.37], [9.355, 6.978, 18.001], [2.544, 3.142, 19.625], [4.261, 1.963, 19.643], [0.812, 5.045, 16.173], [2.552, 2.122, 23.369], [4.355, 9.745, 20.126], [2.55, 5.898, 21.985], [5.966, 9.586, 18.081], [2.609, 9.806, 18.207], [7.868, 0.482, 18.309], [7.802, 0.972, 23.805], [9.553, 7.364, 23.379], [0.802, 8.659, 23.755], [6.053, 7.367, 23.381], [4.094, 7.24, 19.547], [7.797, 8.658, 23.756], [9.552, 9.569, 18.197], [2.049, 3.289, 16.075], [9.358, 4.394, 18.005], [6.492, 5.379, 13.447], [7.948, 0.321, 16.224], [2.392, 6.644, 15.207], [3.038, 10.41, 14.366], [5.223, 8.286, 16.194], [9.64, 0.811, 14.794], [1.476, 7.486, 17.157], [0.086, 2.678, 15.276], [10.266, 8.339, 16.432], [6.399, 1.652, 15.592], [3.284, 2.112, 14.664], [10.122, 8.511, 11.907], [7.704, 3.215, 15.941], [0.763, 5.755, 18.241], [5.193, 3.224, 13.205], [3.555, 8.451, 14.886], [9.581, 1.652, 18.099], [6.195, 6.995, 18.115]]}, "structure_after_r2SCAN": {"cell_angstrom": [10.5, 10.5, 29.0], "elements": "O Si O O O O Si O O O Si O O O Si O O Si O Si O Si O O O Si O Si Si O Si Si O O O O Si O O O O O Si O O O O O Si Si Si Si O O O O O O O O Si O O Si Si Si O O Si O Si O O Hf O Hf Hf Hf Hf O Hf O Hf Hf O O Hf O Hf O Hf O Hf O O Hf O O O Hf O Hf O O O O O O O O O O Hf O O O O O O O O O O O Hf Hf Hf O Hf O O Hf O O O O Hf O Hf O Hf O O O Lu O O O Dy Lu Lu Dy O O Lu Lu O O O Lu O O O O", "tags": "01010000100110100100010101110100001000111101111011010101101111101001001111221122122112121211222211111221222112212122211112221221111212111222212111111111111111111111", "positions_angstrom": [[2.121, 7.28, 5.195], [6.412, 8.43, 9.9], [10.264, 1.556, 7.93], [3.157, 4.6, 14.148], [2.691, 8.242, 7.684], [8.355, 8.876, 6.75], [4.831, 10.38, 6.079], [0.05, 10.174, 5.969], [6.214, 0.927, 11.214], [6.27, 8.581, 8.317], [0.687, 0.964, 6.706], [1.109, 10.109, 13.193], [1.518, 2.73, 9.853], [10.127, 7.461, 5.566], [0.851, 8.566, 12.794], [0.096, 8.623, 7.982], [5.405, 4.219, 6.345], [5.193, 5.819, 10.125], [1.073, 3.748, 7.535], [0.381, 2.865, 8.689], [3.674, 9.359, 5.5], [9.158, 3.051, 11.052], [3.021, 3.514, 5.672], [7.923, 8.837, 10.322], [0.8, 4.905, 5.211], [6.408, 4.234, 12.301], [7.899, 3.831, 11.741], [3.746, 3.288, 13.403], [0.868, 6.426, 5.779], [8.743, 5.861, 14.751], [1.425, 3.586, 5.959], [3.498, 0.993, 8.301], [4.831, 1.484, 5.605], [4.603, 10.494, 7.671], [8.755, 1.484, 11.061], [6.742, 6.724, 6.588], [9.913, 8.779, 6.52], [4.023, 2.496, 7.903], [3.705, 0.794, 9.904], [1.582, 5.114, 11.22], [7.64, 1.595, 13.45], [6.314, 6.914, 10.437], [6.857, 8.356, 6.831], [2.08, 7.526, 12.305], [4.708, 0.137, 15.842], [9.596, 3.497, 9.535], [3.754, 6.387, 10.557], [1.055, 6.288, 7.397], [2.229, 6.57, 10.991], [7.607, 6.605, 13.858], [1.317, 7.613, 8.287], [8.673, 8.587, 11.731], [0.813, 2.128, 5.556], [8.253, 9.921, 12.583], [2.126, 0.716, 7.449], [4.048, 0.197, 12.486], [2.814, 2.981, 12.097], [6.137, 9.443, 5.835], [5.512, 4.503, 10.982], [1.417, 7.305, 9.828], [4.726, 0.193, 11.063], [10.531, 3.202, 11.958], [0.417, 7.801, 14.156], [5.452, 5.758, 6.958], [7.605, 0.851, 12.032], [3.242, 7.932, 6.167], [4.287, 6.706, 6.351], [5.19, 9.21, 10.58], [4.372, 2.923, 6.36], [5.309, 5.519, 8.565], [1.515, 3.498, 11.3], [8.262, 7.263, 12.52], [2.764, 4.484, 17.674], [7.832, 5.74, 18.225], [2.62, 3.295, 21.385], [4.371, 4.709, 21.871], [4.547, 5.636, 17.926], [9.661, 3.0, 19.27], [4.37, 9.956, 21.885], [6.125, 5.821, 21.591], [6.101, 8.333, 19.313], [9.619, 3.291, 21.389], [0.87, 4.707, 21.871], [2.522, 8.425, 19.301], [2.477, 1.848, 17.414], [2.62, 0.569, 21.589], [9.605, 8.248, 19.361], [4.369, 8.582, 23.356], [0.889, 0.457, 17.929], [7.866, 3.334, 23.344], [4.419, 0.424, 17.87], [6.19, 4.423, 17.806], [9.621, 2.041, 22.973], [2.62, 8.543, 21.401], [4.367, 3.337, 23.342], [0.871, 9.955, 21.885], [0.844, 9.746, 19.714], [7.859, 7.121, 19.689], [0.941, 1.911, 19.464], [9.43, 4.16, 15.551], [6.19, 1.661, 17.567], [7.872, 4.707, 21.875], [0.87, 6.141, 23.402], [7.823, 9.668, 19.683], [4.371, 0.898, 23.402], [6.117, 3.297, 21.387], [6.118, 8.544, 21.402], [0.845, 4.4, 19.677], [7.912, 4.425, 19.758], [0.871, 0.897, 23.403], [0.873, 3.336, 23.342], [0.647, 10.369, 15.912], [2.621, 7.288, 22.98], [4.385, 4.428, 19.736], [7.876, 6.141, 23.405], [9.62, 0.564, 21.594], [6.122, 0.569, 21.591], [7.875, 1.91, 19.456], [6.902, 7.736, 14.73], [4.178, 6.438, 16.192], [0.9, 7.22, 19.479], [9.622, 5.819, 21.587], [9.618, 8.54, 21.4], [4.37, 6.142, 23.4], [6.129, 2.996, 19.249], [7.869, 9.954, 21.887], [6.121, 2.045, 22.972], [9.413, 6.951, 17.649], [2.62, 3.1, 19.243], [4.336, 1.925, 19.299], [0.861, 5.082, 15.795], [2.621, 2.046, 22.971], [4.434, 9.694, 19.733], [2.619, 5.821, 21.586], [6.074, 9.564, 17.73], [2.69, 9.794, 17.841], [7.948, 0.446, 17.936], [7.871, 0.896, 23.406], [9.622, 7.287, 22.98], [0.871, 8.582, 23.356], [6.122, 7.29, 22.982], [4.152, 7.204, 19.139], [7.866, 8.581, 23.358], [9.623, 9.56, 17.832], [2.103, 3.317, 15.774], [9.439, 4.361, 17.634], [6.556, 5.494, 13.283], [8.027, 0.318, 15.875], [2.444, 6.663, 14.856], [3.048, 10.444, 14.274], [5.289, 8.316, 15.86], [9.732, 0.79, 14.467], [1.558, 7.493, 16.85], [0.168, 2.649, 14.974], [10.313, 8.31, 16.115], [6.441, 1.656, 15.249], [3.469, 2.15, 14.531], [10.27, 8.551, 11.582], [7.761, 3.234, 15.584], [0.822, 5.721, 17.889], [5.384, 3.223, 13.145], [3.599, 8.464, 14.579], [9.668, 1.628, 17.721], [6.263, 6.964, 17.727]]}, "notes_on_the_results": {"known_limit": "Where our DFT code holds a lanthanide's 4f shell in the core, it uses pslibrary's PAW files with an added f projector. That projector was set by agreement with VASP, so a repeat in VASP isn't wholly independent. "}, "run_times": ["melt and quench of 2 cells with the learned potential PET-MAD, 64 runs (164 atoms): 2,667 to 5,602 s each on 4 vCPUs (AMD EPYC, Intel Xeon).", "r²SCAN relaxation in our DFT code, 127 runs (164 atoms): 112 to 2,844 s each on 16 vCPUs (AMD EPYC, Intel Xeon).", "HSE06 single point in our DFT code, 4 runs (164 atoms): 563 to 2,771 s each on 16 vCPUs (AMD EPYC, Intel Xeon)."]}